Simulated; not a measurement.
{"formula": "MnCo3Si4", "space_group": "R3", "property": "magnetocrystalline anisotropy and orbital moments", "method": {"name": "r²SCAN with spin–orbit coupling, in the projected form, by second variation, summed by tetrahedra, without the spins' canting", "program": "dft", "known_error": "On 20 ferromagnetic metals in our tests, given their measured structures and orders, it had the measured easy direction for 16 and the anisotropy constant within a factor of two for 10, but another order can reverse its sign. r²SCAN has no unique form for spins that can tilt. On 60 random magnets with small cells, in the DFT code but with smearing, older PAW data and coarser k-meshes, the spin–orbit part in its multicollinear form, which we trust less, differed from the projected form's by a median of 21%, and had the other sign for 6."}, "notes": ["The anisotropy is for 0 K, and includes the dipolar energy. We haven't tested the orbital moments against measurements.", "The remaining notes are on the crystal's structure and ground state.", "r²SCAN puts the magnetic metals Cr, Fe and Co too low in energy beside many of their compounds, so one that has been made can seem unstable, most of all where that element is among its competing phases.", "r²SCAN can give a metal moments that are too large, or that the real one lacks, and can choose the wrong order."], "values": {"anisotropy_constant_MJ_per_m3": -0.081, "anisotropy_energy_meV_per_magnetic_atom": -0.011, "easy_plane_at_right_angles_to": "c", "direction_is_clear_of_the_k_point_error": true, "field_that_turns_it_out_of_the_plane_T": 0.75, "spin_magnetisation_T": 0.27, "orbital_moments_μB": {"spins along c": {"Mn": -0.009, "Co": 0.014}, "spins along a": {"Mn": -0.002, "Co": 0.012}}}, "structure": {"cell": {"a": 6.261, "c": 7.632}, "sites": [["Mn", "3a", 0, 0, 0], ["Co", "9b", 0.0193, 0.7644, 0.4811], ["Si", "3a", 0, 0, 0.7048], ["Si", "9b", 0.1087, 0.3958, 0.9099]], "relaxed_in": "r²SCAN", "starting_structure": "a calculated one from the Open Quantum Materials Database"}, "ground_state": {"method": "r²SCAN", "program": "dft", "energy_above_hull_meV_per_atom": 32, "magnetic_order": "ferromagnetic"}, "notes_on_the_results": {"notes": ["Spin–orbit coupling is added to the collinear state by second variation. In r²SCAN the spin moments within atomic spheres are Mn 0.45, Co 0.61 μB. The magnetic atoms are taken to be those of Mn and Co.", "The spins lie in the plane at right angles to c. Along c they cost 0.0109 meV per magnetic atom more, so K = −0.081 MJ/m³, to within about 0.034 from the k-points and how they are summed.", "In meV per magnetic atom, the energy along a less that along c is made of −0.0105 from spin–orbit coupling in second variation with smearing, −0.0004 from removing the smearing and +0.0000 from the dipolar fields between the atoms (without a sample's shape). Half the change in each element's spin–orbit energy is Mn −0.0021, Co −0.0085, Si −0.0001. That splits what two elements cause together equally between them, and would add up to the first part if second order were exact.", "Orbital moments are means over a site's atoms, projected on orthogonalised (Löwdin) atomic orbitals, in second variation, and positive where parallel to the atom's spin.", "As a magnet it has no easy axis, and so no magnetic hardness.", "The dipolar part is summed over the spin density of the run without spin–orbit coupling. It leaves out each atom's field on itself, taking an atom to be all the points that lie nearest to it. With touching spheres as the atoms, it would be +0.0001 meV per magnetic atom, in place of +0.0000.", "In its projected form, r²SCAN sees the spin density only along the direction that is being tested, so a tilt of the spins away from that direction has no exchange field. Symmetry lets the spins cant when they lie along some of these directions. The projected form leaves out the energy of that canting, which can exceed the whole anisotropy, and reverse its sign.", "The finest k-mesh has 3,456 points. The directions' energies are summed on it by tetrahedra, which have no smearing but converge more slowly with the k-mesh. The density, the spin and orbital moments and the elements' shares have a Gaussian smearing of 0.1 eV. The PAW data and the cutoff, of 561 eV, are the defaults of the DFT code."]}, "run_times": {"this_property": ["r²SCAN single point (8 atoms, 432 k-points, spin-polarised): 28 s on 4 vCPUs (Intel Xeon).", "NumPy and SciPy, dipolar sum over the spin density: 4 s on 4 vCPUs (Intel Xeon).", "r²SCAN single point with force-theorem magnetic anisotropy, continued from the converged state (8 atoms, 432 k-points, 3,456-point k-mesh for the non-self-consistent bands, spin-polarised): 4.1 min on 4 vCPUs (Intel Xeon).", "Together these used 19 vCPU-minutes."]}}